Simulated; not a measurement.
{"formula": "Cu2ZnO4", "space_group": "P3m1", "property": "Bader charges", "method": {"name": "r²SCAN, with Bader's analysis of the density", "program": "our DFT code", "known_error": "In our tests on over 100 crystals, our DFT code's and VASP's mean charges of an element differed by 0.01 e in the median, and by about 0.3 e at most, in perchlorates, where our DFT code's match a calculation with all the electrons."}, "notes": ["Sites are numbered by element in the order of the structure's list, and are given only where an element's atoms differ by 0.05 e or more.", "A Bader charge is not an oxidation state: in a salt it's usually smaller, and in an alloy it also counts how the atoms share the space.", "Our own script averages the atoms' charges, and gives any maximum of the density on a bond between two like atoms of a non-metal or metalloid to those atoms.", "Electrons between the atoms, as in an electride, count as an atom's unless the density has a maximum there.", "The remaining notes are on the crystal's structure and ground state.", "Without a U, r²SCAN can turn an insulating oxide or halide with moments into a metal.", "r²SCAN can give a metal moments that are too large, or that the real one lacks, and can choose the wrong order."], "caution": "The crystal's structure or ground state is in some doubt; see the notes after the results.", "structure": {"cell": {"a": 5.836, "c": 14.409}, "sites": [["Cu", "1a", 0, 0, 0], ["Cu", "1a", 0, 0, 0.3759], ["Cu", "1b", "1/3", "2/3", 0.6665], ["Cu", "3d", 0.1666, 0.8334, 0.2105], ["Cu", "3d", 0.5006, 0.4994, 0.876], ["Cu", "3d", 0.8341, 0.1659, 0.5416], ["Zn", "1a", 0, 0, 0.7531], ["Zn", "1b", "1/3", "2/3", 0.0448], ["Zn", "1b", "1/3", "2/3", 0.4181], ["Zn", "1c", "2/3", "1/3", 0.0876], ["Zn", "1c", "2/3", "1/3", 0.3343], ["Zn", "1c", "2/3", "1/3", 0.7098], ["O", "1a", 0, 0, 0.1358], ["O", "1a", 0, 0, 0.6153], ["O", "1b", "1/3", "2/3", 0.2829], ["O", "1b", "1/3", "2/3", 0.8026], ["O", "1c", "2/3", "1/3", 0.4704], ["O", "1c", "2/3", "1/3", 0.95], ["O", "3d", 0.1519, 0.8481, 0.4623], ["O", "3d", 0.1774, 0.8226, 0.954], ["O", "3d", 0.4878, 0.5122, 0.1343], ["O", "3d", 0.5102, 0.4898, 0.6199], ["O", "3d", 0.821, 0.179, 0.7996], ["O", "3d", 0.8486, 0.1514, 0.2896]], "relaxed_in": "r²SCAN", "starting_structure": "a calculated one from the Materials Project"}, "values": {"mean_charges_e": {"Cu": 1.41, "Zn": 1.38, "O": -1.05}, "charges_of_unlike_sites_e": {"Cu1": 1.26, "Cu2": 1.46, "Cu3": 1.26, "Cu4": 1.46, "Cu5": 1.44, "Cu6": 1.44, "Zn1": 1.36, "Zn2": 1.43, "Zn3": 1.36, "Zn4": 1.36, "Zn5": 1.36, "Zn6": 1.43, "O1": -1.02, "O2": -1.05, "O3": -1.05, "O4": -1.02, "O5": -1.07, "O6": -1.03, "O7": -1.06, "O8": -1.01, "O9": -1.1, "O10": -1.02, "O11": -1.09, "O12": -1.06}, "mean_basin_volumes_Å3": {"Cu": 8.0, "Zn": 9.6, "O": 11.3}}, "ground_state": {"method": "r²SCAN", "program": "our DFT code", "energy_above_hull_meV_per_atom": 57, "magnetic_order": "ferrimagnetic", "kind_of_order_is_decided_in_this_method": false}, "notes_on_the_results": {"notes": ["The remaining notes are on the crystal's structure and ground state.", "The crystal lies 57 meV per atom above another structure of this formula, one from the Materials Project in space group Fd-3m.", "The magnetic order is undecided, since the lowest states are too close to rank with confidence."]}, "run_times": {"this_property": ["Our DFT code, r²SCAN single point with Bader charges (42 atoms, 288 k-points, spin-polarised): 3.8 min on 16 vCPUs (AMD EPYC)."]}}